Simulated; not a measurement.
{"formula": "Y5RhIn4", "space_group": "P4/mmm", "property": "orbital make-up of the electronic states", "method": {"name": "r²SCAN, with Löwdin's projections of the states", "program": "our DFT code", "known_error": "In our tests on 61 crystals, our DFT code and VASP agreed within 0.05 eV on a centre and 1 point on a share nine times in ten, but another choice of orbitals often changes a share by 10 to 60% of itself, and typically moves a centre by 0.1 eV, or by 0.3 for an early metal's d and 0.7 for a metal's p."}, "notes": ["Our DFT code projects the states on free atoms' orbitals, made orthogonal by Löwdin's method, and our own script averages over energy, so counts and shares are approximate.", "A shell's centre is the mean energy of the middle 80% of its filled states, over all its element's atoms, and its marks are the means around their 10% and 90% points. Its count includes its share of the bonds, so a formally empty shell has one too.", "Energies are from the Fermi level, and states are counted down to −12 eV, or −17 for Y 4d, In 5s and In 5p. A shell may have gaps between its marks, so its centre is a mean and needn't be a level. Weight in a distant band can pull a mark far out, and the centre too.", "Densities of states are of both spins, and are converged to about 5%, except beside narrow peaks and in dips. Those at the Fermi level are averaged over about 0.1 eV, so beside a steep edge they take in its tail.", "The rest of the states lies in shells that aren't named, such as most elements' outer s, or in no orbital, as between the atoms. Most metals' empty p shells aren't projected on, so their neighbours' counts and shares take in part of that weight.", "The d shell of Y is wide enough to take in part of the neighbours' states, so its weight in the filled states and at the Fermi level can be too high.", "These states are calculated without spin–orbit coupling, which would split In 5p."], "caution": "The crystal's structure or ground state is in some doubt; see the notes after the results.", "values": {"filled_shells": {"Y 4d": {"electrons_per_atom": 2.1, "centre_eV": -2.05, "lower_mark_eV": -5.2, "upper_mark_eV": -0.4}, "Rh 4d": {"electrons_per_atom": 8.4, "centre_eV": -2.5, "lower_mark_eV": -3.3, "upper_mark_eV": -1.4}, "In 5s": {"electrons_per_atom": 1.2, "centre_eV": -5.82, "lower_mark_eV": -7.4, "upper_mark_eV": -3.0}, "In 5p": {"electrons_per_atom": 2.2, "centre_eV": -2.19, "lower_mark_eV": -5.5, "upper_mark_eV": -0.7}}, "states_at_the_fermi_level_per_eV_per_atom": 0.45, "mean_states_per_eV_per_atom_in_ranges_from_the_fermi_level": {"−1.5 to 0 eV": 0.6, "−0.3 to 0 eV": 0.38, "0 to 0.3 eV": 0.66, "0 to 1.5 eV": 0.73}, "shares_at_the_fermi_level_percent": {"Y 4d": 55, "In 5p": 21, "Rh 4d": 13, "In 5s": 3, "the rest": 8}, "states_at_the_fermi_level_per_eV_per_atom_of_its_element": {"Y 4d": 0.5, "Rh 4d": 0.6, "In 5s": 0.037, "In 5p": 0.23}}, "structure": {"cell": {"a": 3.471, "c": 20.889}, "sites": [["Y", "1a", 0, 0, 0], ["Y", "2g", 0, 0, 0.2092], ["Y", "2g", 0, 0, 0.4201], ["Rh", "1d", 0.5, 0.5, 0.5], ["In", "2h", 0.5, 0.5, 0.1044], ["In", "2h", 0.5, 0.5, 0.3124]], "relaxed_in": "r²SCAN", "starting_structure": "a calculated one from the Alexandria database"}, "ground_state": {"method": "r²SCAN", "program": "our DFT code", "energy_above_hull_meV_per_atom": 44, "magnetic_order": "ferrimagnetic", "kind_of_order_is_decided_in_this_method": false}, "notes_on_the_results": {"notes": ["Within 1.5 eV of the Fermi level the density of states, per eV and atom and averaged over about 0.1 eV, is highest (0.87) at +1.05 eV. Within 1.5 eV of the Fermi level it is lowest (0.37) at −0.20 eV.", "The remaining notes are on the crystal's structure and ground state.", "The magnetic order is undecided, since the lowest states are too close to rank with confidence. DFT often gives a metal weak moments that the real one lacks, so this one's may not be real."]}, "run_times": {"this_property": ["Our DFT code, r²SCAN single point with density of states (10 atoms, 300 k-points, 1,444-point k-mesh for the density of states, spin-polarised): 54 s on 16 vCPUs (AMD EPYC)."]}}